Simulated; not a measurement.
{"formula": "La3Rh", "space_group": "Cmcm", "property": "orbital make-up of the electronic states", "method": {"name": "r²SCAN, with Löwdin's projections of the states", "program": "our DFT code", "known_error": "In our tests on 61 crystals, our DFT code and VASP agreed within 0.05 eV on a centre and 1 point on a share nine times in ten, but another choice of orbitals often changes a share by 10 to 60% of itself, and typically moves a centre by 0.1 eV, or by 0.3 for an early metal's d and 0.7 for a metal's p."}, "notes": ["Our DFT code projects the states on free atoms' orbitals, made orthogonal by Löwdin's method, and our own script averages over energy, so counts and shares are approximate."], "caution": "The crystal's structure or ground state is in some doubt; see the notes after the results.", "values": {"filled_shells": null, "shares_at_the_fermi_level_percent": null}, "structure": {"cell": {"a": 3.922, "b": 12.452, "c": 10.395}, "sites": [["La", "4c", 0, 0.0916, 0.25], ["La", "8f", 0, 0.3568, 0.07], ["Rh", "4c", 0, 0.7672, 0.25]], "relaxed_in": "r²SCAN", "starting_structure": "a calculated one from the Alexandria database"}, "ground_state": {"method": "r²SCAN", "program": "our DFT code", "energy_above_hull_meV_per_atom": 38, "magnetic_order": "ferromagnetic"}, "notes_on_the_results": {"notes": ["A run for this analysis departs from the ground state's: a moment differs by 0.23 μB. So one of the two isn't converged, or they are in different states. For that reason its figures, which follow, don't count as the crystal's values. Filled states per atom, of the shells that this analysis covers, with their centre, and in brackets their mean energies around the 10% and the 90% mark: La 5d, 2.2 electrons at −1.36 eV (−2.88 to −0.17); La 4f, 0.1 electrons at −1.51 eV (−2.87 to −0.12); Rh 4d, 8.3 electrons at −2.62 eV (−3.03 to −1.91). Energies are from the Fermi level, and states are counted down to −12 eV, or −17 for La 5d. A shell may have gaps between its marks, and a little weight in a distant band can pull either one far out. The d shell of La is wide enough to take in part of its neighbours' states, so its count can be too high. The f shell of La is empty in the free atom, so what is counted in it is mixed in from other states, and depends much on the projection.", "A run for this analysis departs from the ground state's: a moment differs by 0.23 μB. So one of the two isn't converged, or they are in different states. For that reason its figures, which follow, don't count as the crystal's values. States at the Fermi level, per eV and per atom of each element: La 5d 1.140, La 4f 0.108 and Rh 4d 0.290. So the states there are 75% La 5d, 7% La 4f, 6% Rh 4d and 11% in other orbitals. The d shell of La is wide enough to take in part of its neighbours' states, so its share can be too high. The f shell of La is empty in the free atom, so its share depends much on the projection. All the states, of both spins, per eV and atom: 1.137 at the Fermi level. Below it they average 1.244 over 0.3 eV and 0.950 over 1.5 eV, and above it 1.366 and 1.382. Within 1.5 eV of the Fermi level, and averaged over about 0.1 eV, that density is highest (1.92) at the upper end of that range. It is lowest (0.39) at the lower end of that range.", "The remaining notes are on the crystal's structure and ground state.", "Another structure of this formula, one built by analogy with a form of La₃Ir, in space group Pnma, lies 36 meV per atom below the crystal.", "DFT often gives a metal weak moments that the real one lacks, so this one's may not be real."]}, "run_times": {"this_property": ["Our DFT code, r²SCAN single point with density of states, 4 runs (8 atoms, 2,268-point k-mesh for the density of states, spin-polarised): from 94 s (400 k-points) to 6.1 min (1,176 k-points) on 16 vCPUs, summing to 13 min."]}}